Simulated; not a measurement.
{"formula": "MgCrBO4", "space_group": "Pnma", "property": "band gap", "method": {"name": "HSE06, without phonons or spin–orbit coupling", "program": "dft", "known_error": "In our tests on 44 magnetic insulators of 3d metals, HSE06 missed the measured gap, mostly an edge of absorption, by 0.7 eV on average, and was usually too wide."}, "notes": ["Excitations within a partly filled d shell can absorb light far below this gap.", "Coordinates of k are in the reciprocal axes of the conventional cell.", "The remaining notes are on the crystal's structure and ground state.", "r²SCAN+U can choose the wrong magnetic order, or give one to a crystal that really has none."], "structure": {"cell": {"a": 9.939, "b": 5.792, "c": 4.424}, "sites": [["Mg", "4c", 0.2244, 0.25, 0.4886], ["Cr", "4a", 0, 0, 0], ["B", "4c", 0.4088, 0.25, 0.9162], ["O", "4c", 0.0509, 0.25, 0.7268], ["O", "4c", 0.4124, 0.25, 0.245], ["O", "8d", 0.1544, 0.5437, 0.2786]], "relaxed_in": "r²SCAN+U (U = 1 eV on Cr)", "starting_structure": "a guess, made by putting other elements into another crystal's structure, and relaxing or resizing it with learned potentials"}, "values": {"band_gap_eV": 5.21, "gap_type": "direct", "valence_top_at": "zone-boundary point k = (0, 0.5, 0.5)", "conduction_bottom_at": "zone-boundary point k = (0, 0.5, 0.5)", "least_direct_gap_eV": 5.21, "sizes_of_the_largest_moments_within_atomic_spheres_μB": {"Cr": 2.44}}, "ground_state": {"method": "r²SCAN+U", "program": "dft", "energy_above_hull_meV_per_atom": 0, "band_gap_eV": 3.66, "magnetic_order": "antiferromagnetic"}, "run_times": {"this_property": ["HSE06 single point with band energies (28 atoms, 30 k-points, bands at 8 k-points, spin-polarised): 93 s on 16 vCPUs (AMD EPYC)."]}}